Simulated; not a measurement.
{"formula": "RbCdAuS2", "space_group": "Pcca", "property": "Seebeck coefficient against doping and temperature", "of": {"carriers": "holes"}, "method": {"name": "Boltzmann equation at a constant relaxation time, on r²SCAN's bands with spin–orbit coupling and without rVV10", "program": "The DFT code and BoltzTraP2 26.3.1", "known_error": "In our only tests with gaps over 1 eV in r²SCAN, on three oxides and TiCoSb, whose gaps reach 2.2 eV, it fell short of all 14 measured coefficients, typically by a third. Our checks add no k-points between the lines that a note describes, so a value can occasionally be off by several times what they show, above all where many bands cross near an edge, as in a supercell."}, "notes": ["Each mass is that of one parabolic band with as many holes and the same conductivity or Seebeck coefficient.", "The values without an axis are for grains of all orientations side by side.", "While one sign of carrier conducts, the coefficient depends on how the relaxation time changes with energy, and not on its length. The second set of values has scattering in proportion to the density of states, which in doped crystals missed measurements by more, nearly always falling short, and sometimes had the wrong sign.", "Doping only moves the Fermi level in the static crystal's bands, which is crude at 10²¹ per cm³. Phonon drag and polarons are left out, and whether the crystal can be so doped or so heated isn't calculated.", "The remaining notes are on the crystal's structure and ground state.", "The gap in r²SCAN+rVV10 is typically 20 to 30% too narrow, by our tests."], "caution": "Some of these results are doubtful; see the notes after them.", "structure": {"cell": {"a": 13.787, "b": 5.622, "c": 6.868}, "sites": [["Rb", "4c", 0, 0.2866, 0.25], ["Cd", "4d", 0.25, 0, 0.0903], ["Au", "4e", 0.25, 0.5, 0.3461], ["S", "8f", 0.1343, 0.2019, 0.8418]], "relaxed_in": "r²SCAN+rVV10", "starting_structure": "a measured one from the Crystallography Open Database"}, "values": {"net_doping_per_cm3": [1e+18, 1e+19, 1e+20, 1e+21], "seebeck_coefficient_microvolt_per_K": {"300 K": [497, 302, 128, 47], "600 K": [600, 402, 216, 94], "900 K": [673, 475, 284, 131]}, "seebeck_coefficient_with_scattering_by_density_of_states_microvolt_per_K": {"300 K": [445, 250, 81, -25], "600 K": [530, 333, 144, -3], "900 K": [588, 390, 197, 31]}, "seebeck_coefficient_by_axis_microvolt_per_K": {"a": {"300 K": [496, 301, 127, null], "600 K": [590, 392, 203, 53], "900 K": [646, 448, 254, 84]}, "b": {"300 K": [500, 305, 131, 63], "600 K": [610, 413, 228, 113], "900 K": [690, 493, 302, 148]}, "c": {"300 K": [492, 296, 122, 64], "600 K": [602, 405, 222, 136], "900 K": [699, 502, 313, 176]}}, "conductivity_over_relaxation_time_1e18_per_ohm_m_s": {"300 K": [0.029, 0.28, 2.7, 17], "600 K": [0.024, 0.24, 2.3, 15], "900 K": [0.019, 0.19, 1.8, 13]}, "conductivity_over_relaxation_time_by_axis_1e18_per_ohm_m_s": {"a": {"300 K": [0.04, 0.4, 3.7, null], "600 K": [0.033, 0.33, 3.0, 17], "900 K": [0.023, 0.23, 2.2, 13]}, "b": {"300 K": [0.034, 0.33, 3.2, 23], "600 K": [0.029, 0.29, 2.8, 22], "900 K": [0.024, 0.24, 2.4, 19]}, "c": {"300 K": [0.012, 0.12, 1.1, 6.1], "600 K": [0.0098, 0.098, 0.91, 6.8], "900 K": [0.0081, 0.081, 0.78, 6.6]}}, "fermi_level_below_the_valence_band_top_eV": {"300 K": [-0.08, -0.02, 0.06, 0.25], "600 K": [-0.23, -0.11, 0.02, 0.22], "900 K": [-0.41, -0.23, -0.05, 0.18]}, "conductivity_mass_in_electron_masses": {"300 K": [0.99, 0.99, 1.1, 1.7], "600 K": [1.2, 1.2, 1.2, 1.9], "900 K": [1.5, 1.5, 1.6, 2.2]}, "seebeck_mass_in_electron_masses": {"300 K": [1.0, 1.0, 1.1, 1.6], "600 K": [1.1, 1.1, 1.2, 1.7], "900 K": [1.3, 1.3, 1.4, 1.7]}, "highest_power_factor_over_relaxation_time_1e10_W_per_m_K2_s": {"300 K": 4.4, "600 K": 13, "900 K": 22}, "doping_at_that_power_factor_per_cm3": {"300 K": 9e+19, "600 K": 1e+21, "900 K": 8e+20}, "seebeck_coefficient_at_that_power_factor_microvolt_per_K": {"300 K": 138, "600 K": 94, "900 K": 141}, "with_a_coefficient_of_at_least_100_microvolt_per_K": {"highest_power_factor_over_relaxation_time_1e10_W_per_m_K2_s": {"600 K": 13}, "doping_at_that_power_factor_per_cm3": {"600 K": 8e+20}, "seebeck_coefficient_at_that_power_factor_microvolt_per_K": {"600 K": 101}}, "gap_of_these_bands_eV": 2.33}, "ground_state": {"method": "r²SCAN+rVV10", "program": "dft", "energy_above_hull_meV_per_atom": 3, "magnetic_order": "none"}, "notes_on_the_results": {"notes": ["The bands have a gap of 2.33 eV, against a gap of 2.40 eV without spin–orbit coupling.", "The sums count the calculated bands' states within 1.2 eV of the band edges, with BoltzTraP2's limit on the Fermi function's argument (fd._FD_XMAX) set to 60. For the second set, our script finds the mean squared velocity at each energy in bins of 0.005 meV, on up to eight randomly shifted k-meshes.", "BoltzTraP2 interpolated the bands from 675 k-points that symmetry leaves distinct, and misses further points near the edges by about 1 meV. The crystal's lattice planes lie up to 13.8 Å apart, so each k-point near a band edge was put on a line of 16 across the zone, at right angles to those planes. As a check, the sums were repeated with lines of half as many, and with a Fourier series that is smoother from one line to the next, each time with other random shifts. That changes the given tables of Seebeck coefficients and conductivities by 5% or less, with a coefficient's size taken as at least 86 μV/K and at most 500. Any that it changes by over 5%, or doesn't give, is null, as is an axis's coefficient wherever its conductivity is. So is any mass or power factor that rests on one, or itself changes by over 10%, or whose best doping isn't settled.", "The highest power factor is sought among the dopings of 10¹⁷ to 10²¹ per cm³ that give the coefficient the carriers' own sign, and leave the Fermi level within 0.5 eV of the gap. At 600 K it is still rising at one of those limits. At 600 K its coefficient is under 100 μV/K in size, so the carriers' own conduction of heat would leave a poor thermoelectric."]}, "run_times": {"this_property": ["r²SCAN single point, 2 runs (20 atoms): 24 s (16 k-points) and 35 s (80 k-points) on 4 vCPUs (AMD EPYC).", "r²SCAN single point with band energies, 3 runs (20 atoms, 16 k-points): from 10 s (bands at 33 k-points) to 14 s (bands at 25 k-points) on 16 vCPUs (AMD EPYC), summing to 38 s.", "r²SCAN+SOC single point with band energies, 3 runs (20 atoms, 16 k-points): from 20 s (bands at 24 k-points) to 2.7 min (bands at 105 k-points) on 16 vCPUs, summing to 4.4 min.", "r²SCAN+SOC single point with band energies, 4 runs (20 atoms, 16 k-points): from 4.0 min (bands at 132 k-points) to 7.6 min (bands at 133 k-points) on 16 vCPUs (Intel Xeon), summing to 23 min.", "BoltzTraP2, band interpolation and Boltzmann transport, 3 runs (20 atoms, 18 bands): from 30 s (360 irreducible k-points) to 42 s (675 irreducible k-points) on 4 vCPUs (Intel Xeon), summing to 1.8 min.", "Together these used 7.7 vCPU-hours."]}}